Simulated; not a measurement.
{"formula": "TaAu5", "space_group": "C2/m", "property": "Mössbauer parameters", "of": {"nucleus": "197Au"}, "method": {"name": "r²SCAN", "program": "dft", "known_error": "Those of linear gold(I) were 11 to 38% too small, and those of square-planar gold(III) up to 1.9 mm/s off, most of all where the measured one is near zero."}, "notes": ["Spin–orbit coupling is left out, which can move the gradients at and beside Ta and Au. In our tests it moved some heavy elements' by next to nothing, and Bi's in Bi₂Se₃ by over half."], "caution": "The crystal's structure or ground state is in some doubt; see the notes after the results.", "values": {"sites": {"Au1": {"isomer_shift_mm_per_s": null, "quadrupole_splitting_mm_per_s": 0.57, "Vzz_1e21_V_per_m2": 4.99, "asymmetry": 0.7, "Vzz_axis": "at 90° to its shortest bond (to Au)"}, "Au2": {"isomer_shift_mm_per_s": null, "quadrupole_splitting_mm_per_s": -0.74, "Vzz_1e21_V_per_m2": -6.52, "asymmetry": 0.65, "Vzz_axis": "along b (towards a neighbouring Au)"}, "Au3": {"isomer_shift_mm_per_s": null, "quadrupole_splitting_mm_per_s": 0.7, "Vzz_1e21_V_per_m2": 6.57, "asymmetry": 0.16, "Vzz_axis": "at 39° to its shortest bond (to Ta)"}}}, "structure": {"cell": {"a": 12.309, "b": 2.862, "c": 6.222, "beta": 105.01}, "sites": [["Ta", "2a", 0, 0, 0], ["Au", "2c", 0, 0, 0.5], ["Au", "4i", 0.3346, 0, 0.6738], ["Au", "4i", 0.3396, 0, 0.161]], "relaxed_in": "r²SCAN", "starting_structure": "a calculated one from the Alexandria database"}, "ground_state": {"method": "r²SCAN", "program": "dft", "energy_above_hull_meV_per_atom": 64, "magnetic_order": "none"}, "notes_on_the_results": {"notes": ["The parameters are for atoms at rest. Velocities are for the γ ray of 77.3 keV. The splitting has the sign of eQVzz, for the ground level's tabulated quadrupole moment Q of +547 mb (Stone, IAEA, INDC(NDS)-0833, 2021). A site's number counts its element's sites in the structure's order.", "At Au1 the isomer shift comes out as −0.99 mm/s.", "At Au2 the isomer shift comes out as +1.77 mm/s.", "At Au3 the isomer shift comes out as +1.38 mm/s.", "By Löwdin's projections in the DFT code, Au1's d orbitals hold 9.75 electrons, and dxy + dx²−y² − (dxz + dyz)/2 − dz² is −0.01, with z along the axis of Vzz; Au2's d orbitals hold 9.68 electrons, and dxy + dx²−y² − (dxz + dyz)/2 − dz² is +0.01, with z along the axis of Vzz; Au3's d orbitals hold 9.67 electrons, and dxy + dx²−y² − (dxz + dyz)/2 − dz² is +0.04, with z along the axis of Vzz. These counts move charge from anions to cations, so they compare only between sites with like neighbours, and to about 0.03 electron. A positive imbalance makes Vzz more positive, but uneven p orbitals, which aren't counted, often outweigh it.", "The isomer shift is against a source in Pt, from the density at the nucleus by a straight line that is fitted to the measured shifts of 12 sites. It misses those by nearly a fifth of their range, so the shift isn't given as a value.", "The remaining notes are on the crystal's structure and ground state.", "Another structure of this formula, one from Alexandria in space group P4/mmm, lies 60 meV per atom below the crystal."]}, "run_times": {"this_property": ["r²SCAN single point with electric field gradients (6 atoms, 3,900 k-points): 3.1 min on 16 vCPUs (Intel Xeon).", "r²SCAN single point with electric field gradients on a coarser k-mesh as a check (6 atoms, 1,800 k-points): 61 s on 4 vCPUs (Intel Xeon).", "r²SCAN single point (6 atoms, 864 k-points): 56 s on 4 vCPUs (Intel Xeon).", "Together these used 58 vCPU-minutes."]}}